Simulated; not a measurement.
{"title": "The residual resistivity of W5Si3 (W5Si3 type) with W on sites of Si, 6.2 for each 100 of all its sites, which is 17% of its Si sites", "composition, at.%": {"Si": 31.2, "W": 68.8}, "the perfect crystal": "W5Si3 (W5Si3 type), I4/mcm (140)", "series": ["The residual resistivity of W5Si3 (W5Si3 type) with W on sites of Si", "The residual resistivity of W5Si3 (W5Si3 type) with defects, about 6 for each 100 of all the crystal's sites", "The residual resistivity of silicides with the other element on sites of Si, about 6 for each 100 of all the crystal's sites"], "method": "The Kubo–Greenwood formula, summed by our own script on the levels and velocities of plane-wave PAW DFT in VASP 6.6.1, in r²SCAN, PBEsol and LDA, all on structures that PBEsol relaxed at 400 eV on 2×2×2 k-points. Each method has one self-consistent run on each cell, on 8 other inequivalent k-points, at 400 eV, with a Gaussian smearing of 0.1 eV and the PBE PAW datasets Si and W. The runs have no spin, and no moments were tried. A periodic cell conducts perfectly by itself, so each one's conductivity, as a mean over directions, was summed with an added scattering rate η of 0.1 to 0.5 eV (a Lorentzian's half width), and fitted to 1/(ρ + aη) + cη. The result is the cells' mean ρ, and the extrapolation is our own. The atoms are at rest, so it leaves out phonons, as well as grain boundaries, surfaces, spin–orbit coupling and localisation beyond the cell.", "structures found by": "Three supercells of different shapes each had 72 Si and 120 W sites. In each, 12 random Si atoms were replaced by W. Each cell was shaken and relaxed on the learned potential PET-MAD, and PBEsol then relaxed its atoms and its cell. The disorder is frozen in, and wasn't annealed. We didn't calculate whether the crystal would hold so much, or would hold it in this form, so a real film may instead have other defects, clusters or a second phase.", "our tests": "We compared about 680 of our results with about 3 defects for each 100 sites, in PBEsol, with the dilute limit by another method and program, which they needn't match exactly. In hosts with ample carriers, about 530 defects with no spin gave a median of 0.99 times that limit, with four fifths between 0.78 and 1.22 times, and all between 0.3 and 2.5. Another 70 weak scatterers, whose limit is under 5 µΩ·cm, gave 0.8 to 2.3 times, and 34 that were run with spin 0.2 to 1.9. In semimetals and other hosts with few carriers, 46 gave 0.1 to 3.3 times. That leaves out the cases that we call unresolved and ten whose guests lay in another place, and no larger amount was compared. The functionals share these errors, so their spread is no bound on them.", "lab check": "This method narrowly passed its lab check on crystals. r²SCAN (or PBEsol, for three with moments) was off by a factor of 1.32 on average, where our limit for passing is 1.35, against the measured residual resistivities of 21 crystals with 2 to 26% of vacancies or solutes. It gave 0.6 to 1.3 times the measured value, but 3.5 times for one nitride whose perfect crystal is unstable. It put in the right order all ten pairs that differ only in amount, and whose measured values differ by over 20%. None had interstitials or exchanged atoms, and none was of NiAl, TiN, Ru, Mo, Rh or Ir.", "doubts": ["Spin–orbit coupling, which these values lack, raised the resistivity of a lone defect of their sort by 27% in our other runs."], "results": {"r²SCAN": {"the residual resistivity, in µΩ·cm": 125, "the same from each cell alone, µΩ·cm": [116, 129, 129], "the same from η of 0.2 to 0.6 eV, µΩ·cm": 126, "the same for the perfect crystal, which should give zero, µΩ·cm": 14.2, "states at the Fermi level, per eV and atom": 0.55, "the perfect crystal's states there": 0.45}, "PBEsol": {"the residual resistivity, in µΩ·cm": 120, "the same from each cell alone, µΩ·cm": [113, 125, 123], "the same from η of 0.2 to 0.6 eV, µΩ·cm": 122, "the same for the perfect crystal, which should give zero, µΩ·cm": 14.2, "states at the Fermi level, per eV and atom": 0.59, "the perfect crystal's states there": 0.5}, "LDA": {"the residual resistivity, in µΩ·cm": 119, "the same from each cell alone, µΩ·cm": [112, 124, 121], "the same from η of 0.2 to 0.6 eV, µΩ·cm": 121, "the same for the perfect crystal, which should give zero, µΩ·cm": 13.9, "states at the Fermi level, per eV and atom": 0.59, "the perfect crystal's states there": 0.5}}, "the methods' range, as % of their mean": 5, "the resistivity over the number of defects for each 100 of all the sites, µΩ·cm": {"r²SCAN": 20, "PBEsol": 19, "LDA": 19}, "the relaxed cells, in PBEsol": {"density, g/cm³": 15.5, "the perfect crystal's density, g/cm³": 14.8, "swelling over the perfect crystal with as many sites, % by volume (unsure by 0.5 points or more)": 2.7, "the largest principal strain of any cell against the perfect crystal, at equal volumes, % (unsure by up to 2 points)": 0.5, "rms move of the atoms from their sites, Å": 0.12, "shortest and typical distance from an atom of the first element to the nearest of the second, Å": {"Si–Si": [2.43, 3.28], "Si–W": [2.4, 2.52], "W–W": [2.42, 2.65]}}, "the first cell": {"vectors, Å": [[-9.696, -9.687, -0.022], [-9.691, 9.683, 0.017], [-0.004, -0.03, -14.834]], "atoms, Å": [["Si", -14.54, 4.79, -8.66], ["Si", -4.86, -4.87, -11.15], ["Si", -3.19, -1.68, -9.89], ["Si", -11.32, 6.44, -12.31], ["Si", -3.21, 1.61, -12.41], ["Si", -9.71, 0.02, -6.2], ["Si", -8.0, 3.23, -7.34], ["Si", -6.4, 1.62, -9.89], ["Si", -8.07, 6.47, -9.94], ["Si", -14.54, -4.86, -8.64], ["Si", -11.31, -6.52, -9.87], ["Si", -12.96, -1.79, -9.8], ["Si", -11.35, -3.24, -12.36], ["Si", -12.91, 1.61, -12.33], ["Si", -14.55, 4.81, -6.17], ["Si", -11.33, 3.24, -4.93], ["Si", -3.22, -1.67, -4.97], ["Si", -11.31, 6.45, -7.43], ["Si", -3.17, 1.63, -7.28], ["Si", -9.69, 9.65, -6.18], ["Si", -9.69, 9.66, -8.64], ["Si", -16.19, -1.64, -7.36], ["Si", -8.08, -6.52, -7.46], ["Si", -16.2, 1.58, -9.89], ["Si", -8.05, -3.18, -9.82], ["Si", -9.69, 0.0, -1.23], ["Si", -9.68, 0.02, -3.71], ["Si", -6.51, -1.64, -2.56], ["Si", -8.08, 3.16, -2.46], ["Si", -6.51, 1.61, -4.95], ["Si", -8.05, 6.5, -4.8], ["Si", -4.87, 4.83, -3.7], ["Si", -4.88, 4.81, -6.17], ["Si", -11.4, -3.21, -7.31], ["Si", -12.84, 1.63, -7.6], ["Si", -11.33, 3.17, -14.77], ["Si", -3.22, -1.65, -14.82], ["Si", -11.37, 6.46, -2.49], ["Si", -9.7, -9.67, -1.24], ["Si", -9.69, 9.66, -3.71], ["Si", -8.02, -6.46, -2.47], ["Si", -16.18, 1.63, -4.97], ["Si", -7.99, -3.17, -5.16], ["Si", -9.7, -0.03, -11.17], ["Si", -9.69, -0.04, -13.61], ["Si", -6.49, -1.66, -12.28], ["Si", -8.05, 3.18, -12.44], ["Si", -6.49, 1.63, -0.01], ["Si", -14.52, -4.88, -13.62], ["Si", -14.52, -4.85, -1.24], ["Si", -11.35, -6.5, -0.13], ["Si", -12.86, -1.61, -0.06], ["Si", -11.32, -3.14, -2.58], ["Si", -12.88, 1.63, -2.49], ["Si", -0.01, -0.02, -11.11], ["Si", -9.71, -9.69, -13.59], ["Si", -16.24, -1.71, -12.53], ["Si", -8.07, -6.51, -12.37], ["Si", -16.18, 1.65, -14.81], ["Si", -8.08, -3.21, -14.81], ["W", -11.31, 2.91, -9.79], ["W", -5.54, -2.7, -9.89], ["W", -9.02, 7.51, -12.37], ["W", -4.82, -0.02, -11.12], ["W", -9.68, 4.81, -11.11], ["W", -12.34, 5.49, -9.85], ["W", -2.18, -0.75, -12.33], ["W", -10.4, 7.46, -9.85], ["W", -7.51, -0.66, -9.86], ["W", -7.05, 5.49, -12.39], ["W", -4.1, -2.64, -12.35], ["W", -9.88, 0.25, -8.71], ["W", -6.6, -1.73, -7.46], ["W", -10.3, 2.32, -7.25], ["W", -4.08, 2.6, -9.84], ["W", -9.65, 4.83, -8.63], ["W", -4.79, -0.01, -8.64], ["W", -7.52, 0.75, -7.41], ["W", -7.05, 4.15, -9.79], ["W", -5.55, 2.61, -7.45], ["W", -12.37, 4.11, -7.4], ["W", -2.17, 0.69, -9.89], ["W", -8.81, 2.2, -10.02], ["W", -4.82, 4.78, -11.12], ["W", -15.32, -2.66, -9.88], ["W", -9.0, -2.22, -12.36], ["W", -14.61, -0.1, -11.16], ["W", -9.7, -4.87, -11.13], ["W", -12.31, -4.2, -9.87], ["W", -11.88, -0.77, -12.46], ["W", -10.44, -2.2, -9.94], ["W", -17.23, -0.76, -9.89], ["W", -7.08, -4.15, -12.34], ["W", -13.84, -2.64, -12.35], ["W", -14.53, 4.81, -3.65], ["W", -5.52, -2.65, -5.0], ["W", -8.97, 7.5, -7.4], ["W", -4.82, -0.01, -6.18], ["W", -9.66, 4.9, -6.15], ["W", -12.33, 5.56, -4.94], ["W", -2.19, -0.75, -7.48], ["W", -10.43, 7.5, -4.98], ["W", -7.54, -0.68, -4.98], ["W", -7.04, 5.58, -7.39], ["W", -4.08, -2.71, -7.45], ["W", -10.4, -7.55, -7.43], ["W", -13.91, 2.61, -9.89], ["W", -9.72, -4.84, -8.66], ["W", -14.56, -0.05, -8.66], ["W", -17.21, 0.7, -7.44], ["W", -7.05, -5.61, -9.93], ["W", -15.27, 2.61, -7.42], ["W", -12.37, -5.57, -7.42], ["W", -12.06, 0.44, -10.06], ["W", -8.98, -7.52, -9.92], ["W", -10.39, 2.16, -2.45], ["W", -4.25, 2.66, -4.92], ["W", -9.67, 4.84, -3.68], ["W", -4.86, 0.0, -3.71], ["W", -7.49, 0.69, -2.44], ["W", -7.04, 4.1, -4.96], ["W", -5.61, 2.68, -2.46], ["W", -12.21, 4.11, -2.43], ["W", -2.17, 0.56, -4.94], ["W", -8.96, 2.2, -4.9], ["W", -11.42, -6.61, -4.91], ["W", -12.83, -1.72, -4.92], ["W", -15.29, -2.72, -4.93], ["W", -9.13, -2.18, -7.5], ["W", -14.55, 0.01, -6.19], ["W", -9.69, -4.85, -6.19], ["W", -12.35, -4.21, -4.95], ["W", -11.94, -0.71, -7.33], ["W", -10.29, -2.19, -4.94], ["W", -17.21, -0.7, -4.94], ["W", -7.03, -4.25, -7.48], ["W", -13.87, -2.71, -7.4], ["W", -14.52, 4.81, -13.63], ["W", -4.86, -4.85, -1.24], ["W", -3.11, 1.74, -2.51], ["W", -5.6, -2.56, -14.82], ["W", -9.12, 7.5, -2.45], ["W", -4.88, 0.02, -1.25], ["W", -9.66, 4.83, -1.21], ["W", -12.22, 5.59, -0.01], ["W", -2.15, -0.74, -2.45], ["W", -10.44, 7.53, -14.79], ["W", -7.54, -0.73, -14.83], ["W", -7.03, 5.42, -2.46], ["W", -4.14, -2.52, -2.42], ["W", -16.29, -1.75, -2.44], ["W", -10.28, -7.49, -2.5], ["W", -13.84, 2.61, -5.01], ["W", -9.67, -4.81, -3.73], ["W", -14.54, -0.01, -3.72], ["W", -17.26, 0.74, -2.49], ["W", -7.09, -5.55, -4.97], ["W", -15.25, 2.51, -2.46], ["W", -12.35, -5.43, -2.47], ["W", -11.84, 0.77, -4.93], ["W", -8.94, -7.55, -4.99], ["W", -7.94, 6.59, -0.03], ["W", -10.38, 2.13, -12.37], ["W", -4.14, 2.67, -0.02], ["W", -9.7, 4.81, -13.58], ["W", -4.86, -0.02, -13.6], ["W", -7.51, 0.68, -12.4], ["W", -7.0, 4.06, -14.82], ["W", -5.58, 2.59, -12.37], ["W", -12.33, 4.11, -12.27], ["W", -2.17, 0.7, -0.01], ["W", -8.97, 2.19, 0.0], ["W", -15.12, -2.67, -0.02], ["W", -8.99, -2.14, -2.44], ["W", -14.53, -0.04, -1.26], ["W", -9.75, -4.81, -1.26], ["W", -12.35, -4.12, -14.82], ["W", -11.86, -0.67, -2.48], ["W", -10.4, -2.19, -0.01], ["W", -17.21, -0.58, -0.01], ["W", -7.16, -4.1, -2.48], ["W", -13.8, -2.7, -2.52], ["W", -10.43, -7.54, -12.37], ["W", -13.81, 2.51, 0.0], ["W", -9.73, -4.88, -13.62], ["W", -14.55, -0.06, -13.62], ["W", -17.21, 0.68, -12.3], ["W", -7.19, -5.57, -14.84], ["W", -15.28, 2.59, -12.36], ["W", -12.31, -5.59, -12.43], ["W", -11.84, 0.7, -14.83], ["W", -8.98, -7.54, -14.81]]}, "notes_on_the_results": {"doubts": ["The perfect crystal should give zero, but gives 14 µΩ·cm in r²SCAN, 14 µΩ·cm in PBEsol and 14 µΩ·cm in LDA, as the fit can take low transitions between a crystal's own bands for scattering. But these cells' spectrum in PBEsol is flat on average up to 0.3 eV, and each method's value is within 10% of what its lowest 0.05 eV gives with no fit, so the fit probably doesn't err so here."]}, "run_times": ["relaxations with the learned potential PET-MAD, and not DFT, 4 runs (192 atoms): 34 to 758 s each on 4 vCPUs (Intel Xeon).", "PBEsol relaxation, in VASP, 4 runs (192 atoms): 840 to 2,348 s each on 32 vCPUs (AMD EPYC).", "r²SCAN single point with optical matrix elements, in VASP, 6 runs (192 atoms): 1,108 to 2,710 s each on 32 vCPUs (AMD EPYC, Intel Xeon).", "PBEsol single point with optical matrix elements, in VASP, 6 runs (192 atoms): 904 to 2,675 s each on 32 vCPUs (AMD EPYC, Intel Xeon).", "LDA single point with optical matrix elements, in VASP, 6 runs (192 atoms): 1,044 to 1,655 s each on 32 vCPUs (AMD EPYC, Intel Xeon)."]}